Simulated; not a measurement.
{"formula": "C8H2I3NO4Pb", "space_group": "P3_1", "property": "Bader charges", "method": {"name": "r²SCAN+rVV10, with Bader's analysis of the density", "program": "our DFT code", "known_error": "In our tests on over 100 crystals, our DFT code's and VASP's mean charges of an element differed by 0.01 e in the median, and by about 0.3 e at most, in perchlorates, where our DFT code's match a calculation with all the electrons."}, "notes": ["Sites are numbered by element in the order of the structure's list, and are given only where an element's atoms differ by 0.05 e or more.", "A Bader charge is not an oxidation state: in a salt it's usually smaller, and in an alloy it also counts how the atoms share the space.", "Our own script averages the atoms' charges, and gives any maximum of the density on a bond between two like atoms of a non-metal or metalloid to those atoms.", "The values leave out spin–orbit coupling.", "The remaining notes are on the crystal's structure and ground state.", "The gap in r²SCAN+rVV10 is typically 20 to 30% too narrow, by our tests."], "structure": {"cell": {"a": 9.342, "c": 12.066}, "sites": [["Pb", "3a", 0.0433, 0.1456, -0.0039], ["C", "3a", 0.1941, 0.0583, 0.2384], ["C", "3a", 0.3744, 0.1765, 0.217], ["C", "3a", 0.3947, 0.2165, 0.866], ["C", "3a", 0.4286, 0.344, 0.2042], ["C", "3a", 0.4907, 0.1249, 0.2128], ["C", "3a", 0.5383, 0.1336, 0.5202], ["C", "3a", 0.5787, 0.3412, 0.8673], ["C", "3a", 0.5962, 0.3045, 0.5233], ["O", "3a", 0.088, 0.0238, 0.1633], ["O", "3a", 0.1535, 0.0006, 0.3349], ["O", "3a", 0.3239, 0.1737, 0.958], ["O", "3a", 0.3312, 0.1704, 0.7717], ["N", "3a", 0.3726, 0.0205, 0.5049], ["H", "3a", 0.0937, 0.4455, 0.8179], ["H", "3a", 0.3139, 0.0549, 0.4485], ["I", "3a", 0.1296, 0.5418, 0.5507], ["I", "3a", 0.1702, 0.7469, 0.882], ["I", "3a", 0.42, 0.3817, 0.5166]], "relaxed_in": "r²SCAN+rVV10", "starting_structure": "a measured one from the Crystallography Open Database"}, "values": {"mean_charges_e": {"Pb": 1.48, "C": 0.44, "O": -1.26, "N": -1.25, "H": 0.44, "I": 0.14}, "charges_of_unlike_sites_e": {"C1": 1.73, "C2": 0.05, "C3": 1.79, "C4": -0.22, "C5": -0.21, "C6": 0.53, "C7": 0.06, "C8": -0.21, "H1": 0.41, "H2": 0.48, "I1": 0.11, "I2": 0.14, "I3": 0.16}, "mean_basin_volumes_Å3": {"Pb": 23.7, "C": 8.6, "O": 16.3, "N": 14.8, "H": 3.0, "I": 41.8}}, "ground_state": {"method": "r²SCAN+rVV10", "program": "our DFT code", "energy_above_hull_meV_per_atom": 302, "magnetic_order": "none"}, "run_times": {"this_property": ["Our DFT code, r²SCAN+rVV10 single point with Bader charges (57 atoms, 48 k-points): 55 s on 16 vCPUs (AMD EPYC)."]}}